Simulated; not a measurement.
{"formula": "Cu2SF", "space_group": "Imma", "property": "Bader charges", "method": {"name": "r²SCAN, with Bader's analysis of the density", "program": "our DFT code", "known_error": "In our tests on over 100 crystals, our DFT code's and VASP's mean charges of an element differed by 0.01 e in the median, and by about 0.3 e at most, in perchlorates, where our DFT code's match a calculation with all the electrons."}, "notes": ["Sites are numbered by element in the order of the structure's list, and are given only where an element's atoms differ by 0.05 e or more.", "A Bader charge is not an oxidation state: in a salt it's usually smaller, and in an alloy it also counts how the atoms share the space.", "Our own script averages the atoms' charges, and gives any maximum of the density on a bond between two like atoms of a non-metal or metalloid to those atoms.", "Electrons between the atoms, as in an electride, count as an atom's unless the density has a maximum there."], "values": {"mean_charges_e": {"Cu": 0.77, "S": -0.76, "F": -0.77}, "charges_of_unlike_sites_e": {"Cu1": 0.88, "Cu2": 0.65}, "mean_basin_volumes_Å3": {"Cu": 11.4, "S": 19.8, "F": 12.8}}, "structure": {"cell": {"a": 3.981, "b": 4.771, "c": 11.691}, "sites": [["Cu", "4e", 0, 0.25, 0.1004], ["Cu", "4e", 0, 0.25, 0.6902], ["S", "4e", 0, 0.25, 0.8926], ["F", "4e", 0, 0.25, 0.354]], "relaxed_in": "r²SCAN", "starting_structure": "a calculated one from the Alexandria database"}, "ground_state": {"method": "r²SCAN", "program": "our DFT code", "energy_above_hull_meV_per_atom": 81, "magnetic_order": "none"}, "run_times": {"this_property": ["Our DFT code, r²SCAN single point with Bader charges (8 atoms, 960 k-points): 22 s on 4 vCPUs (AMD EPYC)."]}}